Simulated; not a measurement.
{"formula": "YZn5", "space_group": "P6_3/mmc", "property": "relaxed structure and formation energy", "method": {"name": "r²SCAN", "program": "dft", "known_error": "On alloys and other crystals with few anions or none in our tests, it missed measured formation enthalpies by 0.05 eV per atom and volumes by 1.5% on average. Its competing phases and elements may have used any of our builds. Put on one zero, their energies agreed within 0.13 meV per atom in nine of ten, but about one magnetic run in fifty ended in another state."}, "notes": ["A learned potential took the relaxation's first steps, and DFT finished it. No distortion of lower symmetry was looked for, except any that an order of spins or orbitals brings, so the crystal may be unstable against one.", "The hull is built from a list of measured and predicted phases of these elements, in the same method. Most of those were relaxed by a learned potential and then loosely by DFT, which in a few left the potential's cell as it was.", "In our tests the cohesive energies of 22 transition metals missed by 0.4 eV per atom on average, and a compound carries its elements' errors in proportion.", "The states at the Fermi level are averaged over about 0.1 eV.", "A label such as Zn1 counts that element's sites, in the structure's order.", "The formation energy is relative to hcp Y (ferromagnetic in r²SCAN, unlike the real metal; the moments lower that metal by about 40 meV per Y atom) and hcp Zn.", "A real form can lie above another if it is made at high pressure or temperature. DFT can also misrank two forms, as r²SCAN puts rutile above anatase, and hcp Co above bcc."], "structure": {"cell": {"a": 8.796, "c": 8.949}, "sites": [["Y", "6h", 0.1879, 0.3758, 0.25], ["Zn", "2a", 0, 0, 0], ["Zn", "4f", "1/3", "2/3", 0.0121], ["Zn", "6g", 0.5, 0, 0], ["Zn", "6h", 0.5684, 0.1368, 0.25], ["Zn", "12k", 0.162, 0.324, 0.5926]], "relaxed_in": "r²SCAN", "before_relaxation": {"source": "a calculated one from the Materials Project", "space_group": "P6_3/mmc", "cell": {"a": 8.798, "c": 8.968}, "sites": [["Y", "6h", 0.1883, 0.3766, 0.25], ["Zn", "2a", 0, 0, 0], ["Zn", "4f", "1/3", "2/3", 0.0133], ["Zn", "6g", 0.5, 0, 0], ["Zn", "6h", 0.5684, 0.1368, 0.25], ["Zn", "12k", 0.1615, 0.323, 0.5925]]}}, "values": {"formation_energy_eV_per_atom": -0.327, "energy_above_hull_meV_per_atom": 18, "cohesive_energy_eV_per_atom": 2.24, "band_gap_eV": 0.0, "states_at_fermi_level_per_eV_per_atom": 0.25, "unenhanced_sommerfeld_coefficient_mJ_per_K2_per_mol_of_atoms": 0.59, "density_g_per_cm3": 6.91, "volume_Å3_per_atom": 16.66, "magnetic_order": "none", "dimensions_of_bonding": 3, "is_polar": false, "nearest_neighbours_Å": {"Zn–Zn": 2.47, "Y–Zn": 3.03}, "neighbours": {"Y": "14 Zn at 3.03 to 3.28 Å", "Zn1": "6 Zn at 2.60 Å", "Zn2": "9 Zn (3 at 2.54, 3 at 2.77 and 3 at 2.78 Å) and 3 Y at 3.07 Å [icosahedron]", "Zn3": "8 Zn (2 at 2.47, 2 at 2.54 and 4 at 2.71 Å) and 4 Y at 3.28 Å [icosahedron]", "Zn4": "10 Zn at 2.47 to 2.78 Å and 2 Y at 3.13 Å [icosahedron]", "Zn5": "9 Zn at 2.60 to 2.97 Å and 3 Y (2 at 3.03 and 1 at 3.09 Å)"}, "shortest_distances_of_other_pairs_Å": {"Y–Y": 3.84}, "lowest_mixture_of_other_formulas": [{"formula": "Y3Zn22", "space_group": "I4_1/amd", "share_of_atoms": 0.505, "formation_energy_eV_per_atom": -0.3, "structure_is_by_analogy": true}, {"formula": "Y3Zn11", "space_group": "Immm", "share_of_atoms": 0.495, "formation_energy_eV_per_atom": -0.381, "structure_is_from": "the Materials Project"}], "energy_above_that_mixture_meV_per_atom": 13}, "measured": ["Measured on YZn5 (P6/mmm): volume 17.00 Å³/atom (diffraction)."], "notes_on_the_results": {"notes": ["The crystal lies 18 meV per atom above another structure of this formula, one from the Materials Project in space group P6/mmm. That structure has a formation energy of −0.345 eV per atom and 16.5 Å³ per atom, and is listed with 6 atoms in its primitive cell. On its own mesh of k-points, that structure's gap is zero in r²SCAN. The Materials Project or the COD lists a sample in that space group.", "The relaxed crystal is itself among the listed phases, one from the Materials Project, and the Materials Project or the COD lists a sample in its space group.", "No lower state came from starting with parallel or opposed spins."]}, "run_times": {"relaxation_and_ground_state": ["The learned potential PET-MAD, first guess at the structure, which DFT may not use (36 atoms): 16 s on 4 vCPUs (AMD EPYC).", "r²SCAN single point, 2 runs (36 atoms): 27 s (4×4×4 k-mesh, light settings) and 37 s (3×3×3 k-mesh, spin-polarised) on 4 vCPUs (AMD EPYC).", "r²SCAN single point, 9 runs: from 17 s (36 atoms, 4×4×4 k-mesh, spin-polarised, light settings) to 55 s (72 atoms, 32 k-points, spin-polarised, light settings) on 16 vCPUs (AMD EPYC), summing to 4.6 min.", "r²SCAN relaxation (36 atoms, 5×5×5 k-mesh, 4 steps): 26 s on 16 vCPUs (AMD EPYC).", "r²SCAN single point with band energies (36 atoms, 5×5×5 k-mesh, bands at 58 k-points): 32 s on 16 vCPUs (AMD EPYC).", "Together these used 95 vCPU-minutes."]}}